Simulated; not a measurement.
{"formula": "Co2V2O7", "space_group": "P2_1/c", "property": "a calculation that gave no result", "of": {"calculation": "magnetocrystalline anisotropy", "settings": {"functional": "r2SCAN", "self-consistent": false}}, "method": {"name": "magnetocrystalline anisotropy, for the crystal as relaxed in r²SCAN+U (U = 2.3 eV on Co and 1 eV on V)", "program": "dft"}, "notes": ["The remaining notes are on the crystal's structure and ground state.", "In our tests on oxides, the gap in r²SCAN with a U missed measured ones by 0.5 eV on average, and was about as often too wide as too narrow.", "r²SCAN+U can choose the wrong magnetic order, or give one to a crystal that really has none."], "structure": {"cell": {"a": 6.61, "b": 8.365, "c": 9.477, "beta": 100.61}, "sites": [["Co", "4e", 0.1462, 0.1215, 0.4636], ["Co", "4e", 0.3058, 0.1118, 0.1798], ["V", "4e", 0.194, 0.0195, 0.8136], ["V", "4e", 0.3612, 0.7418, 0.031], ["O", "4e", 0.0281, 0.0798, 0.2471], ["O", "4e", 0.1484, 0.6224, 0.9943], ["O", "4e", 0.1727, 0.1305, 0.9596], ["O", "4e", 0.2521, 0.1418, 0.6834], ["O", "4e", 0.3235, 0.6258, 0.6515], ["O", "4e", 0.3922, 0.6305, 0.3769], ["O", "4e", 0.4291, 0.1287, 0.3972]], "relaxed_in": "r²SCAN+U (U = 2.3 eV on Co and 1 eV on V)", "starting_structure": "a measured one from the Crystallography Open Database"}, "ground_state": {"method": "r²SCAN+U", "program": "dft", "energy_above_hull_meV_per_atom": 0, "magnetic_order": "antiferromagnetic"}, "notes_on_the_results": {"notes": ["The anisotropy is not settled, since the spins' response to spin–orbit coupling comes out unstable. An unstable response may be the method's fault, or the calculated collinear order may be no minimum."]}, "run_times": {"this_calculation": ["r²SCAN single point with force-theorem magnetic anisotropy, stopped by an error, 3 runs (44 atoms, 24 k-points, spin-polarised): 4.5 to 9.8 min each on 16 vCPUs (AMD EPYC), summing to 19 min."]}}